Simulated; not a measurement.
{"formula": "Zn2GeSiN4", "space_group": "I-4", "property": "electronic permittivity and Born charges", "method": {"name": "HSE06 perturbation theory, with the ions held, on the structure from r²SCAN", "program": "dft", "known_error": "In our tests of HSE06 on 19 crystals without moments, the electronic permittivity was typically 2% from the measured one, and at worst 35% too low."}, "notes": ["The indices and the reflectance, at normal incidence, hold well below the gap and above the vibrations, and the polarisability is by Clausius and Mossotti's relation. A single permittivity is a mean over directions, and the single index and the reflectance follow from the mean electronic permittivity. The principal indices are listed lowest first, and the birefringence is their spread.", "Tensors have x along a and y in the plane of a and b, and a Born tensor is that of the atom at its site's listed position, with a row for each direction of the field. An element's sites are numbered in the structure's order.", "The structure's stability wasn't tested in HSE06.", "The remaining notes are on the crystal's structure and ground state.", "The gap in r²SCAN is typically 20 to 30% too narrow, by our tests."], "structure": {"cell": {"a": 4.496, "c": 8.515}, "sites": [["Zn", "2a", 0, 0, 0], ["Zn", "2c", 0, 0.5, 0.25], ["Ge", "2b", 0, 0, 0.5], ["Si", "2d", 0, 0.5, 0.75], ["N", "8g", 0.2059, 0.2607, 0.6299]], "relaxed_in": "r²SCAN", "starting_structure": "a calculated one from the Open Quantum Materials Database"}, "values": {"electronic_permittivity": 4.91, "refractive_index": 2.21, "principal_refractive_indices": [2.21, 2.217, 2.217], "birefringence": 0.007, "reflectance_below_the_gap": 0.143, "electronic_polarisability_Å3_per_formula_unit": 11.6, "electronic_permittivity_tensor": [[4.92, 0, 0], [0, 4.92, 0], [0, 0, 4.89]], "born_charges_e": [{"site": "Zn1", "mean": 1.97, "tensor": [[2.05, -0.02, 0], [0.02, 2.05, 0], [0, 0, 1.83]]}, {"site": "Zn2", "mean": 1.99, "tensor": [[2.09, -0.07, 0], [0.07, 2.09, 0], [0, 0, 1.8]]}, {"site": "Ge", "mean": 3.25, "tensor": [[3.17, 0.04, 0], [-0.04, 3.17, 0], [0, 0, 3.41]]}, {"site": "Si", "mean": 3.18, "tensor": [[3.09, 0.24, 0], [-0.24, 3.09, 0], [0, 0, 3.37]]}, {"site": "N", "mean": -2.6, "tensor": [[-2.48, 0.03, 0.11], [0.13, -2.71, -0.48], [0.13, -0.38, -2.6]]}]}, "ground_state": {"method": "r²SCAN", "program": "dft", "energy_above_hull_meV_per_atom": 9, "magnetic_order": "none"}, "run_times": {"this_property": ["HSE06 single point (8 atoms, 32 k-points): 8 s on 16 vCPUs (AMD EPYC).", "HSE06 DFPT permittivity and Born charges with their ground state, 2 runs (8 atoms): 90 s (32 k-points) and 5.7 min (5×5×5 k-mesh, 6×6×6 k-mesh for the field's response in a reduced basis, 3×3×3 k-mesh for the exact exchange in that response) on 16 vCPUs (AMD EPYC).", "Together these used 2.0 vCPU-hours."]}}